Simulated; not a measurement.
{"formula": "Sr2MnGe2O7", "space_group": "P-42_1m", "property": "electronic permittivity and Born charges", "method": {"name": "HSE06 perturbation theory, with the ions held, on the structure from r²SCAN+U (U = 1.7 eV on Mn), in its magnetic order", "program": "dft", "known_error": "In our tests of HSE06 on 15 magnetic insulators, beside four in which it gave no value or didn't finish, the electronic permittivity was typically 6% from the measured one, and no crystal's mean error was much over 10%, except in two compounds of Eu, whose values were 20 and 51% too high."}, "notes": ["The indices and the reflectance, at normal incidence, hold well below the gap and above the vibrations, and the polarisability is by Clausius and Mossotti's relation. A single permittivity is a mean over directions, and the single index and the reflectance follow from the mean electronic permittivity. The principal indices are listed lowest first, and the birefringence is their spread.", "Tensors have x along a and y in the plane of a and b, and a Born tensor is that of the atom at its site's listed position, with a row for each direction of the field. An element's sites are numbered in the structure's order.", "The structure's stability wasn't tested in HSE06.", "The remaining notes are on the crystal's structure and ground state.", "In our tests on oxides of divalent Mn or Ni, the gap in r²SCAN with a U was mostly too narrow, by up to 1.8 eV.", "r²SCAN+U can choose the wrong magnetic order, or give one to a crystal that really has none."], "structure": {"cell": {"a": 8.294, "c": 5.32}, "sites": [["Sr", "4e", 0.1661, 0.6661, 0.4939], ["Mn", "2a", 0, 0, 0], ["Ge", "4e", 0.359, 0.859, 0.0565], ["O", "2c", 0, 0.5, 0.8127], ["O", "4e", 0.3614, 0.8614, 0.7327], ["O", "8f", 0.0806, 0.1843, 0.7835]], "relaxed_in": "r²SCAN+U (U = 1.7 eV on Mn)", "starting_structure": "a calculated one from the Materials Project"}, "values": {"electronic_permittivity": 2.93, "refractive_index": 1.71, "principal_refractive_indices": [1.708, 1.713, 1.713], "birefringence": 0.005, "reflectance_below_the_gap": 0.069, "electronic_polarisability_Å3_per_formula_unit": 17.1, "electronic_permittivity_tensor": [[2.93, 0, 0], [0, 2.93, 0], [0, 0, 2.92]], "born_charges_e": [{"site": "Sr", "mean": 2.49, "tensor": [[2.43, 0.26, -0.16], [0.26, 2.43, -0.16], [-0.04, -0.04, 2.62]]}, {"site": "Mn", "mean": 2.04, "tensor": [[2.31, -0.03, 0], [0.03, 2.31, 0], [0, 0, 1.51]]}, {"site": "Ge", "mean": 2.94, "tensor": [[3.0, 0.04, 0.04], [0.04, 3.0, 0.04], [0, 0, 2.82]]}, {"site": "O1", "mean": -2.01, "tensor": [[-2.2, 0.79, 0], [0.79, -2.2, 0], [0, 0, -1.62]]}, {"site": "O2", "mean": -1.76, "tensor": [[-1.57, -0.08, -0.03], [-0.08, -1.57, -0.03], [0, 0, -2.15]]}, {"site": "O3", "mean": -1.84, "tensor": [[-1.68, -0.24, 0.11], [-0.31, -2.24, -0.01], [0.1, 0.04, -1.62]]}]}, "ground_state": {"method": "r²SCAN+U", "program": "dft", "energy_above_hull_meV_per_atom": 0, "magnetic_order": "antiferromagnetic"}, "run_times": {"this_property": ["HSE06 single point (24 atoms, 16 k-points, spin-polarised): 68 s on 16 vCPUs (Intel Xeon).", "HSE06 DFPT permittivity and Born charges with their ground state (24 atoms, 16 k-points, spin-polarised): 11 min on 32 vCPUs (Intel Xeon).", "Together these used 6.2 vCPU-hours."]}}